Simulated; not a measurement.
{"formula": "ZnMnWO6", "space_group": "P4_2nm", "property": "band gap", "method": {"name": "HSE06, without phonons or spin–orbit coupling, but for the values that name the coupling", "program": "dft", "known_error": "In our tests on 44 magnetic insulators of 3d metals, HSE06 missed the measured gap, mostly an edge of absorption, by 0.7 eV on average, and was usually too wide."}, "notes": ["Whether the gap is direct is judged in the zone of the magnetic cell, which is twice as large as the crystal's primitive cell and folds its bands.", "Excitations within a partly filled d shell can absorb light far below this gap.", "That is with the moments along c, and is only an estimate, since a magnet's band edges may be other states in the two methods.", "The remaining notes are on the crystal's structure and ground state.", "r²SCAN+U can choose the wrong magnetic order, or give one to a crystal that really has none."], "values": {"band_gap_eV": 2.52, "gap_type": "direct", "least_direct_gap_eV": 2.52, "band_gap_with_spin_orbit_eV": 2.52, "sizes_of_the_largest_moments_within_atomic_spheres_μB": {"Mn": 2.61}}, "structure": {"cell": {"a": 4.592, "c": 8.86}, "sites": [["Zn", "2a", 0, 0, 0], ["Mn", "2a", 0, 0, 0.3295], ["W", "2a", 0, 0, 0.6675], ["O", "4c", 0.1846, 0.1846, 0.4955], ["O", "4c", 0.2036, 0.2036, 0.1749], ["O", "4c", 0.2096, 0.2096, 0.8156]], "relaxed_in": "r²SCAN+U (U = 1.7 eV on Mn and 3 eV on W)", "starting_structure": "a calculated one from the Alexandria database"}, "ground_state": {"method": "r²SCAN+U", "program": "dft", "energy_above_hull_meV_per_atom": 59, "band_gap_eV": 1.56, "band_gap_with_spin_orbit_eV": 1.56, "magnetic_order": "antiferromagnetic"}, "notes_on_the_results": {"notes": ["Spin–orbit coupling doesn't change the gap in r²SCAN+U on this structure, and so is taken not to change HSE06's."]}, "run_times": {"this_property": ["HSE06 single point with band energies (36 atoms, 32 k-points, bands at 3 k-points, spin-polarised): 75 s on 32 vCPUs (AMD EPYC)."]}}